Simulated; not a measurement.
{"material": "amorphous Cu₅₈Zr₄₂", "nominal_atomic_percent": {"Cu": 58.0, "Zr": 42.0}, "how_its_cells_were_made": "The learned potential PET-MAD-S 1.6 cooled 6 melts of about 100 atoms (starting temperature 1600 to 2000 K) at 13 to 16 K/ps, with its pressure corrected to DFT's, to 45% of their starting temperature, and then to 300 K in a few ps. VASP, in r²SCAN at one k-point, without spin, then relaxed each glass's atoms and volume at 0 K. So fast a quench leaves more disorder than a real glass has, and the composition may really crystallise or unmix.", "cell": "Number 4 of 6. One cell's values scatter about the glass's.", "atoms_in_the_cell": {"Cu": 58, "Zr": 42}, "structure": {"method": "A learned potential's quench, relaxed in r²SCAN by VASP.", "cubic_cell_side_angstrom": 11.801, "positions_angstrom": {"Cu": [[2.55, 9.3, 10.87], [1.03, 0.59, 6.19], [6.63, 0.01, 10.87], [5.01, 5.47, 6.5], [9.58, 8.68, 2.06], [3.9, 6.49, 3.97], [11.08, 10.63, 6.29], [8.63, 8.8, 4.29], [8.46, 8.55, 9.76], [3.21, 4.72, 0.66], [0.99, 4.09, 2.12], [4.31, 6.17, 8.82], [9.37, 0.43, 10.45], [8.1, 1.53, 8.56], [5.47, 11.17, 4.43], [3.37, 4.32, 2.91], [11.5, 11.79, 4.15], [1.89, 8.02, 3.51], [5.09, 1.74, 11.24], [10.39, 6.93, 4.87], [6.44, 0.55, 6.62], [9.05, 6.32, 8.61], [3.4, 3.89, 5.4], [1.27, 11.03, 2.49], [5.48, 3.41, 1.47], [2.43, 4.94, 10.03], [7.69, 7.75, 0.79], [11.32, 6.66, 2.55], [10.91, 8.09, 9.04], [10.34, 1.85, 3.23], [6.39, 1.57, 4.35], [8.96, 4.75, 10.54], [8.97, 11.67, 6.76], [10.68, 1.57, 5.72], [0.43, 8.9, 1.34], [3.08, 2.49, 10.06], [3.98, 8.75, 8.98], [1.15, 1.0, 10.5], [5.58, 1.64, 8.7], [2.13, 1.12, 8.25], [4.57, 11.18, 0.53], [10.63, 10.89, 1.88], [1.1, 3.5, 11.57], [0.43, 8.37, 6.26], [9.95, 10.35, 8.82], [3.71, 11.6, 2.81], [3.89, 3.51, 7.99], [7.21, 10.07, 5.87], [0.86, 3.1, 9.14], [7.45, 4.99, 0.84], [4.19, 8.98, 4.05], [4.29, 2.17, 3.54], [2.37, 5.32, 7.49], [3.83, 6.97, 11.13], [10.6, 2.61, 10.69], [5.66, 3.02, 6.28], [9.1, 1.03, 1.14], [2.11, 11.31, 0.34]], "Zr": [[9.8, 3.65, 8.1], [3.08, 7.65, 6.38], [3.05, 2.01, 1.08], [1.51, 2.1, 3.86], [3.78, 1.23, 6.18], [3.86, 11.57, 9.82], [8.13, 5.54, 6.08], [7.71, 2.56, 11.13], [8.58, 11.52, 3.88], [11.44, 5.31, 9.98], [6.42, 9.47, 2.46], [11.5, 6.04, 7.08], [0.9, 3.25, 6.56], [3.26, 9.09, 1.57], [7.22, 10.69, 8.62], [4.6, 10.14, 6.87], [1.44, 10.17, 8.02], [2.28, 10.52, 4.95], [8.51, 10.3, 0.22], [8.42, 6.34, 3.03], [9.23, 8.55, 6.88], [7.01, 6.45, 10.48], [5.63, 9.06, 11.13], [1.34, 6.47, 0.54], [6.31, 0.77, 1.81], [11.39, 9.18, 3.92], [8.26, 2.44, 5.87], [1.67, 7.45, 9.29], [10.34, 4.44, 1.09], [6.23, 7.66, 4.98], [10.61, 4.18, 4.4], [11.76, 1.34, 1.11], [8.1, 3.1, 2.67], [4.99, 4.31, 10.71], [5.28, 6.51, 1.61], [6.27, 7.63, 7.89], [11.11, 0.83, 8.42], [11.66, 10.3, 10.88], [1.4, 5.57, 4.41], [6.74, 4.17, 8.38], [10.2, 7.37, 11.62], [5.84, 4.52, 4.09]]}}, "density": {"method": "The volume that VASP's r²SCAN gave after the learned potential's quench.", "known_error": "Against 31 measured amorphous metals it was 3% high on average, and its root-mean-square error in a change was 9%.", "g_per_cm3": 7.59}, "resistivity": {"method": "Calculated by the Kubo–Greenwood formula, in r²SCAN without spin, by our plane-wave PAW DFT code, at 500 eV on a shifted 3×3×3 mesh. The formula's delta function is broadened to a half-width of 0.1 eV at 1/e of its height. The conductivity is averaged over the axes. The structure is VASP's relaxed one, with no thermal motion, so the temperature enters only by the Fermi function. Spin–orbit coupling, localisation beyond the cell, and a real sample's impurities, voids and surfaces are left out.", "known_error": "It narrowly missed our bar on 93 measured amorphous metals with under 40% of Mn, Fe and Co. It was about 10% low on average, and the root-mean-square error of the logarithm was 26% (32% among films), against 53% for one constant. By a split made afterwards, the 71 that are based on transition metals give 21% against 28%, with 83% of clearly different pairs in the right order, where our bar is 85%. All ten that measure over 300 µΩ cm came out at 0.4 to 0.7 of that. Only one of the 93 held nitrogen, and none was a boride or phosphide of an early transition metal.", "at_300_k_microohm_cm": 178.0, "at_other_broadenings_microohm_cm": {"0.05 eV": 204.0, "0.2 eV": 165.0, "0.4 eV": 160.0}, "notes_on_the_results": {"cautions": ["Among the checked alloys that were calculated at 100 to 200 µΩ cm, one constant did as well as this method (22%), so a small difference from another such alloy may not be real."]}}, "density_of_states": {"method": "Our sums over the same levels, in r²SCAN without spin, by our plane-wave PAW DFT code, each broadened by exp(−x²/s²) with s = 0.15 eV, and counting both spins.", "known_error": "It wasn't checked against measurements. A measured Sommerfeld coefficient is larger than the bare one, by the electrons' coupling to vibrations and spins.", "at_the_fermi_level_per_ev_and_atom": 0.7}, "run_times": ["r²SCAN ground state and Kubo–Greenwood sums in our DFT code (100 atoms): 297 s on 16 vCPUs (AMD EPYC)."]}